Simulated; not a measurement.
{"formula": "HfNi2B4", "space_group": "Immm", "property": "electric field gradients and quadrupole couplings", "method": {"name": "r²SCAN", "program": "our DFT code", "known_error": "In our tests on 74 crystals, none a known magnet or with a U, 83 quadrupole couplings lay typically 10% from the measured ones, but small ones can be far off, and in four salts with nearly degenerate d orbitals Fe's Mössbauer splittings were mostly 1.6 to 3 times too large."}, "notes": ["The gradients are for atoms at rest. Vzz is the tensor's principal value of largest size. A coupling is the size of eQVzz/h, for the isotope's tabulated quadrupole moment Q (Stone, IAEA, INDC(NDS)-0833, 2021). A site's number counts its element's sites in the structure's order.", "Spin–orbit coupling is left out, which can move the gradients at and beside Hf. In our tests it moved some heavy elements' by next to nothing, and Bi's in Bi₂Se₃ by over half.", "The gradient at Ni is less sure than the known error says. In our repeats of gradients over 0.3 × 10²¹ V/m² that passed our other checks, our DFT code's and VASP's sizes differed by over a quarter at 17 of 48 sites of Ni and 12 of 44 of Ir, against 4% of all others.", "The gradients are those of the magnetic state, whose order, uneven filling of the orbitals or slight distortion can give a site a gradient or an asymmetry that the structure's symmetry forbids. Where it makes a site's atoms differ, the largest is given. An NQR line leaves out the hyperfine field of that order, which would split it."], "caution": "Some of these results are doubtful; see the notes after them.", "values": {"sites": {"Hf": {"Vzz_1e21_V_per_m2": -12.5, "asymmetry": 0.56, "isotope": "177Hf", "quadrupole_coupling_size_MHz": 1021, "highest_NQR_line_MHz": 212}, "Ni": {"Vzz_1e21_V_per_m2": 2.73, "asymmetry": 0.69, "isotope": "61Ni", "quadrupole_coupling_size_MHz": 10.7, "highest_NQR_line_MHz": 5.77}, "B1": {"Vzz_1e21_V_per_m2": -0.62, "asymmetry": 0.68, "Vzz_axis": "along a", "isotope": "11B", "quadrupole_coupling_size_MHz": 0.611, "highest_NQR_line_MHz": 0.328}, "B2": {"Vzz_1e21_V_per_m2": 0.79, "asymmetry": 0.14, "Vzz_axis": "along b", "isotope": "11B", "quadrupole_coupling_size_MHz": 0.771, "highest_NQR_line_MHz": 0.387}}}, "structure": {"cell": {"a": 3.055, "b": 3.262, "c": 12.513}, "sites": [["Hf", "2a", 0, 0, 0], ["Ni", "4j", 0.5, 0, 0.1905], ["B", "4i", 0, 0, 0.425], ["B", "4j", 0.5, 0, 0.3528]], "relaxed_in": "r²SCAN", "starting_structure": "a calculated one from the Alexandria database"}, "ground_state": {"method": "r²SCAN", "program": "our DFT code", "energy_above_hull_meV_per_atom": 106, "magnetic_order": "ferromagnetic", "kind_of_order_is_decided_in_this_method": false}, "notes_on_the_results": {"notes": ["By Löwdin's projections, B1's p orbital along the axis of Vzz holds 0.90 electrons, and the two across it 0.89 each on average; B2's p orbital along the axis of Vzz holds 0.88 electrons, and the two across it 0.92 each on average. These counts move charge from anions to cations, so they compare only between sites with like neighbours, and to about 0.03 electron. In our tests an imbalance of under 0.2 electron followed the gradient poorly.", "At Hf and Ni, a coarser mesh of k-points may change the gradient by up to a quarter, or by 0.04 × 10²¹ V/m² where it is small.", "The remaining notes are on the crystal's structure and ground state.", "The magnetic order is undecided, since the lowest states are too close to rank with confidence. DFT often gives a metal weak moments that the real one lacks, so this one's may not be real."]}, "run_times": {"this_property": ["Our DFT code, r²SCAN single point with electric field gradients, 2 runs (7 atoms, spin-polarised): 69 s (3,087 k-points) and 2.4 min (6,561 k-points) on 16 vCPUs (Intel Xeon).", "Our DFT code, r²SCAN single point (7 atoms, 1,600 k-points, spin-polarised): 46 s on 16 vCPUs (Intel Xeon).", "Together these used 69 vCPU-minutes."]}}